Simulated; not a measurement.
{"formula": "C16H24Mn2N2O10", "space_group": "P-1", "property": "magnetic ordering temperature, exchange couplings and magnons", "method": {"name": "r²SCAN+rVV10 fit to collinear orders' energies, with a classical Monte Carlo", "program": "The DFT code and UppASD 6.0.2", "known_error": "On insulators in our tests, it came within a quarter of the measured ordering temperature for 8 of 17, and was mostly too high."}, "notes": ["The couplings are from the energies of collinear orders, with the relaxed crystal held. 13 runs were made, in cells of up to 108 atoms. The k-meshes have 12 to 24 points.", "The Curie–Weiss temperature is much rougher than an ordering temperature, and can have the wrong sign where couplings compete.", "A coupling's neighbours are the number of such pairs that an atom of its first site has, on average.", "With the same couplings, quantum spins S would have mean-field and Curie–Weiss temperatures (S + 1)/S times as large as these classical ones.", "For Cr, Mn, Fe and Ni, r²SCAN's couplings are about 1.2 to 2.2 times too strong (judging by Alaei et al., arXiv:2504.15764). Classical spins order too low, which partly hides that in the temperature.", "The remaining notes are on the crystal's structure and ground state.", "Without a U, the gap in r²SCAN+rVV10 of a compound with moments on an open d shell can be several times too narrow.", "r²SCAN+rVV10 can choose the wrong magnetic order, or give one to a crystal that really has none."], "structure": {"cell": {"a": 6.412, "b": 7.955, "c": 10.248, "alpha": 100.66, "beta": 102.93, "gamma": 105.63}, "sites": [["N", "2i", 0.0508, 0.2819, 0.0418], ["H", "2i", 0.0184, 0.5108, 0.8386], ["H", "2i", 0.06, 0.4021, 0.3783], ["H", "2i", 0.051, 0.9889, 0.7633], ["H", "2i", 0.2553, 0.205, 0.83], ["H", "2i", 0.2442, 0.6479, 0.9893], ["H", "2i", 0.2454, 0.4579, 0.6912], ["H", "2i", 0.1829, 0.7308, 0.8404], ["H", "2i", 0.3431, 0.491, 0.1672], ["H", "2i", 0.2493, 0.0463, 0.9296], ["H", "2i", 0.2837, 0.2914, 0.225], ["H", "2i", 0.3958, 0.5508, 0.584], ["H", "2i", 0.3921, 0.2962, 0.0808], ["Mn", "2i", 0.3982, 0.9693, 0.3541], ["C", "2i", 0.0218, 0.8393, 0.0813], ["C", "2i", 0.039, 0.4165, 0.4821], ["C", "2i", 0.1091, 0.6483, 0.9035], ["C", "2i", 0.1431, 0.0961, 0.8579], ["C", "2i", 0.1479, 0.7505, 0.5205], ["C", "2i", 0.2598, 0.4342, 0.5859], ["C", "2i", 0.281, 0.3434, 0.1331], ["C", "2i", 0.3357, 0.2707, 0.5562], ["O", "2i", 0.1448, 0.7891, 0.4063], ["O", "2i", 0.2299, 0.896, 0.1452], ["O", "2i", 0.2876, 0.1842, 0.4309], ["O", "2i", 0.2976, 0.8351, 0.6342], ["O", "2i", 0.4496, 0.2341, 0.6578]], "relaxed_in": "r²SCAN+rVV10", "starting_structure": "a measured one from the Crystallography Open Database"}, "values": {"neel_temperature_K": null, "mean_field_temperature_K": null, "curie_weiss_temperature_K": -453, "model_keeps_the_order": true, "magnon_bandwidth_meV": null, "mean_spins_with_what_they_induce_μB": {"Mn": 5.0}, "chief_couplings": [{"pair": "Mn–Mn", "distance_Å": 2.87, "neighbours": 1, "spins": "opposed", "J_meV": -117.0}, {"pair": "Mn–Mn", "distance_Å": 7.73, "neighbours": 1, "spins": "opposed", "J_meV": -0.15}]}, "ground_state": {"method": "r²SCAN+rVV10", "program": "dft", "energy_above_hull_meV_per_atom": 122, "magnetic_order": "antiferromagnetic"}, "notes_on_the_results": {"notes": ["They are fitted to E = −Σ J e·e over pairs of unit vectors, so a positive J favours parallel spins. There are 5 couplings, out to 8.0 Å, which take in those of longer bonds. Of the couplings, 3 are too small to tell from none, and taken as none. The fit has no separate term for one bond within that reach. The fit misses the energies by 0.07 meV per spin, where those energies span 120 meV per spin.", "All of one atom's couplings add up to: Mn +117 meV. In such a sum each counts as positive where it favours this order. In the model, parallel spins lie 117 meV per spin above this order, with the structure held.", "In the model this order is stable against every small turn, so no spiral, canting or other order lies lower.", "In a classical Monte Carlo (UppASD) it is disordered even at a twenty-fifth of the 453 K of mean field, so no ordering temperature or magnons are given. Its couplings of over a twentieth of the strongest join the spins only into small groups."]}, "run_times": {"this_property": ["r²SCAN+rVV10 single point, 13 runs (spin-polarised): from 19 s to 36 s (both of those: 108 atoms, 12 k-points) on 16 vCPUs (AMD EPYC), summing to 5.3 min.", "UppASD, classical Heisenberg Monte Carlo temperature scan with the model's ground state and spin waves (2 spins and 2 couplings per cell, supercells of some thousands of spins): 6 s on 16 vCPUs (Intel Xeon).", "Together these used 86 vCPU-minutes."]}}